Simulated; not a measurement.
{"formula": "KTaO3", "space_group": "Pm-3m", "property": "Bader charges", "method": {"name": "r²SCAN, with Bader's analysis of the density", "program": "our DFT code", "known_error": "In our tests on over 100 crystals, our DFT code's and VASP's mean charges of an element differed by 0.01 e in the median, and by about 0.3 e at most, in perchlorates, where our DFT code's match a calculation with all the electrons."}, "notes": ["A Bader charge is not an oxidation state: in a salt it's usually smaller, and in an alloy it also counts how the atoms share the space.", "Our own script averages the atoms' charges, and gives any maximum of the density on a bond between two like atoms of a non-metal or metalloid to those atoms.", "The values leave out spin–orbit coupling.", "The remaining notes are on the crystal's structure and ground state.", "The gap in r²SCAN is typically 20 to 30% too narrow, by our tests.", "With spin–orbit coupling a gap in r²SCAN is usually too narrow, so it needn't be nearer the real one than the gap without."], "caution": "The crystal's structure or ground state is in some doubt; see the notes after the results.", "values": {"mean_charges_e": {"K": 0.84, "Ta": 3.04, "O": -1.29}, "mean_basin_volumes_Å3": {"K": 15.4, "Ta": 9.0, "O": 13.0}}, "structure": {"cell": {"a": 3.99}, "sites": [["K", "1a", 0, 0, 0], ["Ta", "1b", 0.5, 0.5, 0.5], ["O", "3c", 0, 0.5, 0.5]], "relaxed_in": "r²SCAN", "starting_structure": "a measured one from the Crystallography Open Database"}, "ground_state": {"method": "r²SCAN", "program": "our DFT code", "energy_above_hull_meV_per_atom": 0, "magnetic_order": "none"}, "notes_on_the_results": {"notes": ["The remaining notes are on the crystal's structure and ground state.", "Learned potentials relaxed some other structures of this formula and put them higher, and DFT didn't calculate them, so one may still be lower."]}, "run_times": {"this_property": ["Our DFT code, r²SCAN single point with Bader charges (5 atoms, 686 k-points): 2 s on 4 vCPUs (AMD EPYC)."]}}